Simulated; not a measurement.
{"formula": "K3GaSb2", "space_group": "Ibam", "property": "spin–orbit splittings at the band edges", "method": {"name": "r²SCAN with spin–orbit coupling", "program": "dft", "known_error": "In our tests on 11 semiconductors with no atom heavier than tellurium, r²SCAN's split-off energies were typically 5% under the measured ones (in Carrier and Wei, arXiv:cond-mat/0403409), while its gaps are usually too narrow, and its spin splittings have had only one test against measurement (Sakano et al., arXiv:1205.3005)."}, "notes": ["The bands, and so the gap, were made self-consistent with spin–orbit coupling, with no atom moved.", "The crystal has an inversion, which with time reversal keeps every level twofold, so no band's spins are split.", "Coordinates of k are in the reciprocal axes of the conventional cell.", "The remaining notes are on the crystal's structure and ground state.", "Without spin–orbit coupling, a narrow gap in r²SCAN+rVV10 of a compound of Sb, Te, Hg or Tl can be too wide as well as too narrow."], "structure": {"cell": {"a": 8.517, "b": 14.477, "c": 7.229}, "sites": [["K", "4a", 0, 0, 0.25], ["K", "8j", 0.1906, 0.3259, 0], ["Ga", "4b", 0.5, 0, 0.25], ["Sb", "8j", 0.1854, 0.5921, 0]], "relaxed_in": "r²SCAN+rVV10", "starting_structure": "a calculated one from the Open Quantum Materials Database"}, "values": {"r²SCAN_gap_without_the_coupling_eV": 0.99, "r²SCAN_gap_with_the_coupling_eV": 0.9, "valence_top_at": "near k = (0.03, 0.01, 0.21)", "conduction_bottom_at": "near k = (0.01, 0.99, 0.29)", "valence_spin_splitting_meV": 0, "valence_spin_splitting_coefficient_α_eV_Å": 0, "conduction_spin_splitting_meV": 0, "conduction_spin_splitting_coefficient_α_eV_Å": 0}, "ground_state": {"method": "r²SCAN+rVV10", "program": "dft", "energy_above_hull_meV_per_atom": 14, "magnetic_order": "none"}, "notes_on_the_results": {"notes": ["Without the coupling, neither edge is a threefold level that lies clear of the other bands, so no split-off energy is given."]}, "run_times": {"this_property": ["r²SCAN single point, 2 runs (12 atoms): 24 s (24 k-points) and 57 s (96 k-points) on 4 vCPUs (Intel Xeon).", "r²SCAN single point with band energies, 2 runs (12 atoms, 24 k-points): 8 s (bands at 60 k-points) and 14 s (bands at 47 k-points) on 16 vCPUs (AMD EPYC).", "r²SCAN+SOC single point with band energies (12 atoms, 24 k-points, with a search for the band edges over many further k-points): 20 s on 16 vCPUs (AMD EPYC).", "Together these used 17 vCPU-minutes."]}}